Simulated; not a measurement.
{"film": "amorphous In–Ga–Zn oxide (In:Ga:Zn = 10:1:1)", "defect": "one or two trapped holes", "series": "Trapped holes in amorphous In–Ga–Zn oxide (In:Ga:Zn = 10:1:1), from site to site", "method": "Plane-wave PAW DFT in our DFT code, at the one k-point (¼, ¼, ¼) and at the film's own fixed lattice. r²SCAN found the structures, with the middle of a smooth cutoff at 330 eV in the searches and then at 540 eV. HSE06, DD-PBE0 and HISS are single points at those structures, at 510 eV. DD-PBE0 has 1/ε∞ = 0.25 of exact exchange, by the film's calculated ε∞, and HISS is a double range-separated hybrid. An even number of electrons was relaxed without spin, and then tested for a lower magnetic state in r²SCAN, but not in the hybrids. \"HSE06, relaxed\" is no single point, but has each structure converged again in HSE06. At each charge DFT relaxed starting structures about the site. Where a first round of those gave a form of the wanted sort, with an even number of electrons, a learned potential proposed more. The lowest form of that sort was taken, which needn't be the lowest in the cell. Where hops were searched, it then settled, step by step, into any lower minimum that it reaches with its charge kept, either over less than 0.2 eV or, if that minimum is no hop away, by a way no higher than its lowest hop. The film wasn't annealed about it. No atom comes or goes, and charge 0 is the perfect film. At +2 two O are bonded, as a peroxide. The first starts lay within about 3.5 Å of the chosen O, and were followed wherever they relaxed to. At +1 one hole is trapped, within 4.2 Å of the chosen O, and may lie on other atoms. A single hole counts as trapped if two atoms have at least 0.45 of its spin in r²SCAN, by Hirshfeld's moments. r²SCAN tends to spread a hole, and to distort the film too little about it. It may find none where a hybrid would, and the hybrids' single points may bind one too weakly. That, or a missed form, would make the correlation energy U too low. So a hole was also relaxed in HSE06 directly, with the metals pushed back from one O near the defect, and the spin set there. It began from r²SCAN's lowest minimum, or from the form with no hole, and r²SCAN's starts may include its result. In \"HSE06, relaxed\", levels and comparisons between sites take the lower of the two forms, unless that hole went over 4.2 Å away. Where it's over 0.1 eV the lower, those comparisons leave out the other methods' values that involve this charge, as a film's means always do. They leave out those values in every method where HSE06's hole didn't stay at the defect, and r²SCAN's lies over 0.2 eV above one that spread or went elsewhere. A formation energy has the Fermi level at the same method's conduction edge and has Kumagai and Oba's correction for a charge's images. A level (q/q′) is the Fermi level at which those charges' lowest forms tie. Unless they say otherwise, levels are counted from the same method's conduction edge in the perfect cell, with its atoms at rest, so a positive one is in the band. The valence edge is that cell's highest filled level, and a level under it means that the holes would rather be in the band. Two charges' forms may lie at different places, and what is calculated from both then includes the energy of that move. The edges are from a 2×2×2 mesh through Γ. Electrons that spread over more than a quarter of the atoms are the band's, and give no value. Atoms' charges and spins, lengths and harmonic wavenumbers are r²SCAN's, the last with all but the defect's own atoms held. A free energy adds the ideal gases, those atoms' modes and an O₂'s spin states, less the chosen O's three modes for each O of the film that those atoms include or replace, and no other change in the film's vibrations or edges. To see whether the glass itself had relaxed, each of r²SCAN's forms was undone and relaxed, which can miss a gain. A form one hop away wasn't, and may include one. It's the end of a hop that was recorded, and others may end lower. In, Ga and Zn count as bonded to O, F or N within 2.65, 2.35 and 2.5 Å, and to Cl within 0.35 more. Two anions are bonded within 2.1 Å, or 2.3 with Cl. A metal's count of O leaves out an added O₂. Its bond to O is broken or made if it passes that length by 0.15 Å on both sides. Coordinates are in Å from the middle of the defect's anions, or from the O that has most of a lone hole, as are a form's distances to the chosen site and to other forms. The film's change leaves out any atom that is added or taken out, with its bonds.", "film's_making": "The film is modelled by 7 cubic, periodic and stoichiometric cells of 177 atoms, with no surface and no hydrogen of their own. A learned potential cooled each from a melt, at 30 K/ps from 1,900 to 700 K, at no pressure. Most compositions were cooled more slowly, but those like this one then tend to crystallise. 1 more of this film's cells was dropped for beginning to crystallise. r²SCAN relaxed the cells to zero pressure, though a cube keeps a shear stress of about 1 GPa, and aged them: it put a vacancy (neutral, and +2) or a proton at each O, or a hydride beside each metal atom, relaxed, undid that and relaxed again, and kept any form that was over 0.04 eV lower with no O–O or metal–metal bond. A wider search can still find lower ones. A sputtered or ALD film isn't made so, and its structure may differ.", "known_errors": "At 30 sites of ten such defects in three compositions, r²SCAN's search was repeated with up to twice the starts and other random shakes. Of their 55 forms, 51 kept their energy within 0.05 eV. The other four differed by 0.3 to 0.5 eV (20 to 35% of r²SCAN's mean gap), two each way, so a search can miss a lower form. In cells four times as large, relaxed again in r²SCAN at the lower cutoff and with no new search, 55 formation energies moved by 0.13 eV, and 39 levels by 0.12 (root mean squares; both about 9% of that gap). Those of charged added O, of two holes and of two trapped electrons moved by up to 0.5. One lone hole spread further there. At the same structures, 16 r²SCAN levels differed in VASP by 0.04 eV, and 47 formation energies by 0.08 (root mean squares; 3 and 6% of that gap). From each method's conduction edge, 27 two-electron levels of added O, and of N, F or Cl in an O's place, lay on average 0.60 eV higher in r²SCAN than in the RPA with G₀W₀'s edge, and 0.42 higher in HSE06 (20 and 14% of G₀W₀'s gap). DD-PBE0's and HISS's differed from the RPA's by 2 and 4% of it (root mean squares).", "lab_check": "No energy or level of this defect in an amorphous film was compared with a measurement, so those and their trends with composition are unchecked. We found no sound measured energy of a peroxide of In, Ga or Zn. In crystals, the enthalpies of making Li₂O₂, SrO₂ and BaO₂ from their metals' oxides and O₂ were compared with measured ones, at 298 K and with r²SCAN's harmonic modes. HSE06's were too high by 0.29 eV for each added O (a root mean square; 49% of their size), which misses our bar of 0.2 eV, DD-PBE0's by 49%, HISS's by 41% and r²SCAN's by 27%. HSE06's changes between metals were off by 17% of the measured changes, within our bar of 50%. In crystalline β-Ga₂O₃ a spin resonance is put down to a hole that traps itself on one O, though that is disputed. r²SCAN's search found none there, which is a miss. HSE06's direct relaxation was added after that, and so doesn't count, but traps one, with its level 0.14 eV (3% of the gap) over the valence edge. HSE06's gap of amorphous InGaZnO₄ is 21% under measured ones, and DD-PBE0's and HISS's are 8 to 9% over.", "cell": {"atoms": "In60 Ga6 Zn6 O105", "side_Å": 13.43, "film's_density_g/cm³": 6.57}, "site": "cell 7, site 175, an O that was chosen for having the largest share of its cell's highest filled level in r²SCAN, though its defect then led to a lower form of the cell", "that_O_in_the_perfect_film": {"its_metals_(and_how_many_O_each_has)": "Ga at 1.89 Å (4 O), In at 2.10 Å (5 O), In at 2.25 Å (5 O), In at 2.38 Å (7 O)", "Bader_charge_e": -1.32, "electron's_potential_energy_over_the_mean_at_O_eV": -0.47, "atoms_within_3.5_Å_of_it_xyz": "O 0.00 0.00 0.00; Ga -1.47 -0.18 1.17; In -0.48 -0.06 -2.05; In 1.63 -0.21 1.54; In -0.09 2.38 0.08; O -2.24 1.38 0.62; O 1.09 1.73 1.86; O 0.11 2.04 -2.01; O -2.13 -1.85 0.85; O 1.19 -2.21 1.65; O -0.82 -0.48 2.87; O 1.35 -0.34 -2.95; O 3.27 0.02 0.26; O -1.82 -1.81 -2.30"}, "cell's_gap_eV": {"r²SCAN": 1.13, "HSE06": 2.16, "DD-PBE0": 2.85, "HISS": 3.04, "HSE06, relaxed": 2.21}, "calculated_static_permittivity_in_the_correction": 14.6, "charges": [{"charge": "+2", "starting_structures": "59, of which 3 shared their charge with a band, or had no bond to hold it", "it_is": "a peroxide ion", "bonds": ["O–O at 1.475 Å"], "its_anions": [{"atom": "O", "its_metals_(and_how_many_O_each_has)": "Ga at 2.02 Å (5 O), In at 2.16 Å (5 O)", "Bader_charge_e": -0.73}, {"atom": "O", "its_metals_(and_how_many_O_each_has)": "In at 2.15 Å (6 O), In at 2.28 Å (5 O)", "Bader_charge_e": -0.68}], "from_the_chosen_site_Å": 1.19, "film's_change": {"furthest_move": "O by 1.57 Å", "move_over_0.5_Å": "9 O, 1 Ga, 1 Zn and 2 In", "bonds_broken": "6 In–O, 1 Ga–O and 2 Zn–O", "bonds_made": "6 In–O, 2 Ga–O and 1 Zn–O"}, "atoms_within_3.5_Å_xyz": "O -0.59 -0.31 0.32; O 0.59 0.31 -0.32; Ga -1.72 1.08 1.25; In -0.34 1.28 -2.00; In -1.45 -1.90 -0.86; In 1.98 0.90 1.39; O 1.61 -1.09 1.69; O -1.49 2.29 -0.16; O -0.78 0.66 2.76; O 0.40 -2.77 -1.16; O -1.61 -0.62 -2.54; O -3.13 0.10 0.42; In 1.96 -2.49 0.14; In -0.40 -1.42 2.83", "its_own_atoms'_wavenumbers_cm⁻¹": [887, 514, 477, 330, 253, 228], "formation_energy_eV": {"r²SCAN": 2.06, "HSE06": 2.37, "DD-PBE0": 2.99, "HISS": 3.41, "HSE06, relaxed": 2.45}, "of_which_the_images'_correction_in_r²SCAN_eV": 0.27}, {"charge": "+1", "starting_structures": "11, of which 9 trapped their charge on other atoms", "atoms_with_at_least_0.1_of_the_hole's_spin": [{"atom": "O", "its_metals_(and_how_many_O_each_has)": "In at 2.17 Å (6 O), In at 2.17 Å (7 O), In at 2.34 Å (5 O), In at 2.42 Å (7 O)", "Bader_charge_e": -1.04, "spin": 0.47}, {"atom": "O", "its_metals_(and_how_many_O_each_has)": "In at 2.15 Å (6 O), In at 2.19 Å (7 O), In at 2.30 Å (6 O)", "Bader_charge_e": -1.1, "spin": 0.36, "from_the_first_Å": 2.59}], "from_the_chosen_site_Å": 2.87, "film's_change": {"furthest_move": "O by 0.40 Å", "bonds_broken": "1 In–O", "bonds_made": "1 In–O"}, "atoms_within_3.5_Å_xyz": "O 0.00 0.00 0.00; In 1.27 -0.23 -1.74; In -0.39 0.28 2.12; In -0.61 -2.26 -0.06; In -0.39 2.28 -0.71; O 1.46 1.36 1.65; O -1.83 -1.33 -1.37; O -1.27 2.04 1.24; O -0.21 -2.10 1.96; O 1.64 1.98 -1.32; O 1.17 -2.43 -1.04; O -0.29 0.87 -2.77; O 3.05 -0.44 -0.61; O -2.55 1.68 -1.06", "formation_energy_eV": {"r²SCAN": 1.22, "HSE06": 1.59, "DD-PBE0": 1.9, "HISS": 2.14, "HSE06, relaxed": 1.58}, "of_which_the_images'_correction_in_r²SCAN_eV": 0.09, "the_hole_as_it_relaxed_in_HSE06_directly,_with_that_method's_lengths_and_spins": {"atoms_with_at_least_0.1_of_the_hole's_spin": [{"atom": "O", "its_metals_(and_how_many_O_each_has)": "Zn at 2.08 Å (5 O), In at 2.12 Å (5 O)", "spin": 0.85}], "from_the_chosen_site_Å": 5.59, "from_the_other_charges'_forms_Å": {"+2": 5.8}, "film's_change": {"furthest_move": "O by 0.40 Å", "bonds_broken": "3 In–O"}, "formation_energy_eV": {"HSE06, relaxed": 1.67}, "notes": ["Here the hole went to an O 5.6 Å from the chosen one, so this form isn't counted in the levels."]}}], "between_the_charges'_forms_in_r²SCAN_Å": {"+2 and +1": 3.9}, "levels_from_the_conduction_edge_eV": {"(+2/0)": {"r²SCAN": -1.03, "HSE06": -1.19, "DD-PBE0": -1.5, "HISS": -1.7, "HSE06, relaxed": -1.22}, "(+2/+1)": {"r²SCAN": -0.84, "HSE06": -0.79, "DD-PBE0": -1.09, "HISS": -1.27, "HSE06, relaxed": -0.86}, "(+1/0)": {"r²SCAN": -1.22, "HSE06": -1.59, "DD-PBE0": -1.9, "HISS": -2.14, "HSE06, relaxed": -1.58}}, "those_levels_over_the_valence_edge_eV": {"(+2/0)": {"r²SCAN": 0.1, "HSE06": 0.97, "DD-PBE0": 1.35, "HISS": 1.34, "HSE06, relaxed": 0.98}, "(+2/+1)": {"r²SCAN": 0.29, "HSE06": 1.37, "DD-PBE0": 1.76, "HISS": 1.78, "HSE06, relaxed": 1.34}, "(+1/0)": {"r²SCAN": -0.09, "HSE06": 0.57, "DD-PBE0": 0.95, "HISS": 0.91, "HSE06, relaxed": 0.62}}, "correlation_energy_U,_the_second_electron's_level_less_the_first's_eV": {"r²SCAN": -0.38, "HSE06": -0.8, "DD-PBE0": -0.81, "HISS": -0.87, "HSE06, relaxed": -0.72}, "notes": ["Adding this defect and undoing it lowered the cell by 0.98 eV in r²SCAN, so the search began again from the lower cell, in which the chosen O may have moved, and all values are counted from that.", "At charge +2, the film doesn't go back once the defect is undone, but in r²SCAN stays 0.10 eV over where it began.", "In r²SCAN the level (+1/0) is under the valence edge, so that charge's holes would rather be in the band."], "note_on_the_runs": "A run of rough relaxations has up to four, with the time of all and the steps of the longest.", "run_times": ["rough r²SCAN relaxations of a search, in our DFT code, 74 runs (177 atoms): 144 to 3,421 s each on 4 vCPUs (AMD EPYC, Intel Xeon).", "relaxations with a learned potential, and not DFT, 3 runs (177 atoms): 7 to 9 s each on one shared H100.", "r²SCAN relaxation and single point, in our DFT code, 5 runs (177 atoms): 241 to 845 s each on 8 vCPUs (AMD EPYC, AMD EPYC 9755, Intel Xeon).", "single points in HSE06, DD-PBE0, HISS, with the search for lower states, in our DFT code, 3 runs (177 atoms): 45 to 186 s each on one H100.", "HSE06 relaxation and single point, in our DFT code, 4 runs (177 atoms): 23 to 130 s each on one H100.", "r²SCAN force constants by finite differences, in our DFT code, 2 runs (177 atoms): 474 to 683 s each on 8 vCPUs (AMD EPYC, Intel Xeon).", "r²SCAN relaxation and single point, in our DFT code (177 atoms): 16 s on one H200.", "rough r²SCAN relaxations of a search, in our DFT code (177 atoms): 9 s on one H200.", "single points in r²SCAN, HSE06, DD-PBE0, HISS, with the search for lower states, in our DFT code (177 atoms): 139 s on one H100.", "single points in HSE06, with the search for lower states, in our DFT code (177 atoms): 44 s on one H100."]}